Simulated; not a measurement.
{"formula": "LaMgIn", "space_group": "Imma", "property": "orbital make-up of the electronic states", "method": {"name": "r²SCAN, with Löwdin's projections of the states", "program": "our DFT code", "known_error": "In our tests on 61 crystals, our DFT code and VASP agreed within 0.05 eV on a centre and 1 point on a share nine times in ten, but another choice of orbitals often changes a share by 10 to 60% of itself, and typically moves a centre by 0.1 eV, or by 0.3 for an early metal's d and 0.7 for a metal's p."}, "notes": ["Our DFT code projects the states on free atoms' orbitals, made orthogonal by Löwdin's method, and our own script averages over energy, so counts and shares are approximate.", "A shell's centre is the mean energy of the middle 80% of its filled states, over all its element's atoms, and its marks are the means around their 10% and 90% points. Its count includes its share of the bonds, so a formally empty shell has one too.", "Energies are from the Fermi level, and states are counted down to −12 eV, or −17 for La 5d, In 5s and In 5p. A shell may have gaps between its marks, so its centre is a mean and needn't be a level. Weight in a distant band can pull a mark far out, and the centre too.", "Densities of states are of both spins, and are converged to about 5%, except beside narrow peaks and in dips. Those at the Fermi level are averaged over about 0.1 eV, so beside a steep edge they take in its tail.", "The rest of the states lies in shells that aren't named, such as most elements' outer s, or in no orbital, as between the atoms. Most metals' empty p shells aren't projected on, so their neighbours' counts and shares take in part of that weight.", "The d shell of La is wide enough to take in part of the neighbours' states, so its weight in the filled states and at the Fermi level can be too high.", "The f shell of La is empty in the free atom, so its count is mixed in from other states, and its weight in the filled states and at the Fermi level depends much on the projection.", "These states are calculated without spin–orbit coupling, which would split In 5p."], "structure": {"cell": {"a": 5.962, "b": 6.364, "c": 8.558}, "sites": [["La", "4e", 0, 0.25, 0.6363], ["Mg", "4c", 0.25, 0.25, 0.25], ["In", "4a", 0, 0, 0]], "relaxed_in": "r²SCAN", "starting_structure": "a calculated one from the Open Quantum Materials Database"}, "values": {"filled_shells": {"La 5d": {"electrons_per_atom": 2.4, "centre_eV": -1.45, "lower_mark_eV": -4.5, "upper_mark_eV": -0.3}, "La 4f": {"electrons_per_atom": 0.1, "centre_eV": -0.91, "lower_mark_eV": -2.9, "upper_mark_eV": -0.2}, "In 5s": {"electrons_per_atom": 1.3, "centre_eV": -5.54, "lower_mark_eV": -7.2, "upper_mark_eV": -2.4}, "In 5p": {"electrons_per_atom": 2.6, "centre_eV": -2.03, "lower_mark_eV": -5.0, "upper_mark_eV": -0.5}}, "states_at_the_fermi_level_per_eV_per_atom": 0.52, "mean_states_per_eV_per_atom_in_ranges_from_the_fermi_level": {"−1.5 to 0 eV": 0.71, "−0.3 to 0 eV": 0.59, "0 to 0.3 eV": 0.55, "0 to 1.5 eV": 0.9}, "shares_at_the_fermi_level_percent": {"La 5d": 56, "In 5p": 19, "La 4f": 5, "In 5s": 2, "the rest": 18}, "states_at_the_fermi_level_per_eV_per_atom_of_its_element": {"La 5d": 0.87, "La 4f": 0.082, "In 5s": 0.038, "In 5p": 0.29}}, "ground_state": {"method": "r²SCAN", "program": "our DFT code", "energy_above_hull_meV_per_atom": 51, "magnetic_order": "none"}, "notes_on_the_results": {"notes": ["Within 1.5 eV of the Fermi level the density of states, per eV and atom and averaged over about 0.1 eV, is highest (2.01) at the upper end of that range. Within 1.5 eV of the Fermi level it is lowest (0.52) at the Fermi level.", "The remaining notes are on the crystal's structure and ground state.", "The crystal lies 51 meV per atom above another structure of this formula, one built by analogy with a form of PrMgIn, in space group P-62m."]}, "run_times": {"this_property": ["Our DFT code, r²SCAN single point with density of states (6 atoms, 7×7×7 k-mesh, 14×14×14 k-mesh for the density of states): 31 s on 16 vCPUs (Intel Xeon)."]}}